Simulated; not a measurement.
{"material": "amorphous Sr₂Tb₂O₅ on GaN", "family": "amorphous insulators on GaN and silicon carbide", "design": {"channel": "GaN", "host": "Tb", "guest": "Sr", "share": 0.5, "nitrogen": 0}, "what": "one periodic stack of amorphous Sr₂Tb₂O₅ and GaN(0001), with two interfaces", "formula": "Ga120Sr22Tb22H18N120O64", "method": "Quenched from the melt with the learned potential PET-MAD, and partly relaxed in r²SCAN (our DFT code) with the channel's inner planes held. The barriers use this stack's line-up, HSE06 edges for the channel, and dielectric-dependent PBE0 edges for the vibrating glass. The channel is two mirrored halves, whose backs are capped with hydrogen and face each other across a gap.", "check_against_measurements": {"summary": "Barriers for holes were compared with 18 photoemission values from three groups, mostly of simple oxides on GaN. A change of insulator within one group's values was 0.63 eV off, against 1.03 eV for predicting no change, but among the metal oxides alone it was hardly better than predicting no change. Barriers for electrons failed the same check (1.6 eV off, no better than no change), and oxynitrides, the interface's own dipole and the other properties are unchecked.", "properties": {"barrier for holes": {"bar": "missed, with an error in a change of 0.63 eV, where 0.5 was allowed and predicting no change gives 1.03", "least_change_taken_as_resolved": "0.65 eV"}}, "failed": {"barrier for electrons": "an error in a change of 1.63 eV, against a bar of 0.50 and 1.60 for predicting no change"}}, "known_limit": "Against 12 measured cases on GaN and SiC, ten of this method's conduction edges were within about 0.8 eV, as often high as low. MgO's was about 3 eV too low, and that of an oxide of Al and Ti 1.5 eV too high. So a change in the barrier for electrons between insulators was no better than predicting none. Where our DFT code holds a lanthanide's 4f shell in the core, it uses pslibrary's PAW files with an added f projector. That projector was set by agreement with VASP, so a repeat in VASP isn't wholly independent.", "caveats": ["The learned potential treated Tb as Y. DFT has Tb with its 4f shell in the core, so the edges leave out any 4f levels.", "By our own rule, a cell is partly crystallised if its cations' strongest Bragg peak is over half a perfect crystal's. Glassy ones have 0.15 to 0.4 of it, and some lie between.", "The hybrid's gaps of these glasses can miss those of real films by about 2 eV either way. Silica's is 9.9 eV against a measured 8.9 (Afanas'ev and Stesmans, 2000), and MgO's barriers on GaN are 2.3 eV for holes and 0.1 for electrons, against a measured 1.2 and 2.8 (Supardan and colleagues, 2019)."], "quench_ps": 13.8, "partly_crystallised": false, "strongest_bragg_peak_of_the_cations": 0.431, "barriers_ev": {"electrons": 1.167, "holes": 0.632}, "r2scan_gap_at_one_k_point_ev": 2.11, "largest_force_left_ev_angstrom": 0.181, "structure_from_learned_potential": {"lattice_angstrom": [[9.567, 5.524, 0.0], [-9.567, 5.524, 0.0], [0.0, 0.0, 48.722]], "sites_fractional": [["Ga", 0.0036, 0.5128, 0.5771], ["Ga", 0.1678, 0.8326, 0.5673], ["Ga", 0.0088, 0.0057, 0.5767], ["Ga", 0.1615, 0.3362, 0.5771], ["Ga", 0.3445, 0.6676, 0.5774], ["Ga", 0.3339, 0.1667, 0.5769], ["Ga", 0.4875, 0.48, 0.5769], ["Ga", 0.6682, 0.8366, 0.5786], ["Ga", 0.4968, 0.9987, 0.5782], ["Ga", 0.6781, 0.3356, 0.5771], ["Ga", 0.8247, 0.6664, 0.5777], ["Ga", 0.8347, 0.1667, 0.5663], ["N", 0.176, 0.6684, 0.5621], ["N", 0.3345, 0.0004, 0.5616], ["N", 0.1693, 0.1732, 0.5629], ["N", 0.3299, 0.4964, 0.5627], ["N", 0.5044, 0.8375, 0.5636], ["N", 0.5065, 0.325, 0.5625], ["N", 0.6565, 0.6623, 0.5645], ["N", 0.8384, 0.9996, 0.5625], ["N", 0.6649, 0.1634, 0.5626], ["N", 0.8362, 0.5072, 0.563], ["N", 0.9975, 0.832, 0.5633], ["N", 0.9976, 0.3414, 0.5624], ["Ga", 0.1684, 0.6647, 0.5218], ["Ga", 0.336, 0.0026, 0.5217], ["Ga", 0.1676, 0.1682, 0.523], ["Ga", 0.3334, 0.4996, 0.523], ["Ga", 0.5007, 0.8339, 0.5235], ["Ga", 0.501, 0.3326, 0.5229], ["Ga", 0.6642, 0.6655, 0.5238], ["Ga", 0.8332, 0.9967, 0.5218], ["Ga", 0.6634, 0.1665, 0.5219], ["Ga", 0.8334, 0.5009, 0.5231], ["Ga", 0.9972, 0.8326, 0.5221], ["Ga", 0.0028, 0.3371, 0.5217], ["N", 0.0, 0.5, 0.5094], ["N", 0.1667, 0.8333, 0.5094], ["N", 0.0, 0.0, 0.5094], ["N", 0.1667, 0.3333, 0.5094], ["N", 0.3333, 0.6667, 0.5094], ["N", 0.3333, 0.1667, 0.5094], ["N", 0.5, 0.5, 0.5094], ["N", 0.6667, 0.8333, 0.5094], ["N", 0.5, 0.0, 0.5094], ["N", 0.6667, 0.3333, 0.5094], ["N", 0.8333, 0.6667, 0.5094], ["N", 0.8333, 0.1667, 0.5094], ["Ga", 0.0, 0.5, 0.4693], ["Ga", 0.1667, 0.8333, 0.4693], ["Ga", 0.0, 0.0, 0.4693], ["Ga", 0.1667, 0.3333, 0.4693], ["Ga", 0.3333, 0.6667, 0.4693], ["Ga", 0.3333, 0.1667, 0.4693], ["Ga", 0.5, 0.5, 0.4693], ["Ga", 0.6667, 0.8333, 0.4693], ["Ga", 0.5, 0.0, 0.4693], ["Ga", 0.6667, 0.3333, 0.4693], ["Ga", 0.8333, 0.6667, 0.4693], ["Ga", 0.8333, 0.1667, 0.4693], ["N", 0.1667, 0.6667, 0.4561], ["N", 0.3333, 1.0, 0.4561], ["N", 0.1667, 0.1667, 0.4561], ["N", 0.3333, 0.5, 0.4561], ["N", 0.5, 0.8333, 0.4561], ["N", 0.5, 0.3333, 0.4561], ["N", 0.6667, 0.6667, 0.4561], ["N", 0.8333, 1.0, 0.4561], ["N", 0.6667, 0.1667, 0.4561], ["N", 0.8333, 0.5, 0.4561], ["N", 0.0, 0.8333, 0.4561], ["N", 1.0, 0.3333, 0.4561], ["Ga", 0.1667, 0.6667, 0.416], ["Ga", 0.3333, 1.0, 0.416], ["Ga", 0.1667, 0.1667, 0.416], ["Ga", 0.3333, 0.5, 0.416], ["Ga", 0.5, 0.8333, 0.416], ["Ga", 0.5, 0.3333, 0.416], ["Ga", 0.6667, 0.6667, 0.416], ["Ga", 0.8333, 1.0, 0.416], ["Ga", 0.6667, 0.1667, 0.416], ["Ga", 0.8333, 0.5, 0.416], ["Ga", 0.0, 0.8333, 0.416], ["Ga", 1.0, 0.3333, 0.416], ["N", 0.0, 0.5, 0.4028], ["N", 0.1667, 0.8333, 0.4028], ["N", 0.0, 0.0, 0.4028], ["N", 0.1667, 0.3333, 0.4028], ["N", 0.3333, 0.6667, 0.4028], ["N", 0.3333, 0.1667, 0.4028], ["N", 0.5, 0.5, 0.4028], ["N", 0.6667, 0.8333, 0.4028], ["N", 0.5, 0.0, 0.4028], ["N", 0.6667, 0.3333, 0.4028], ["N", 0.8333, 0.6667, 0.4028], ["N", 0.8333, 0.1667, 0.4028], ["Ga", 0.0, 0.5, 0.3626], ["Ga", 0.1667, 0.8333, 0.3626], ["Ga", 0.0, 0.0, 0.3626], ["Ga", 0.1667, 0.3333, 0.3626], ["Ga", 0.3333, 0.6667, 0.3626], ["Ga", 0.3333, 0.1667, 0.3626], ["Ga", 0.5, 0.5, 0.3626], ["Ga", 0.6667, 0.8333, 0.3626], ["Ga", 0.5, 0.0, 0.3626], ["Ga", 0.6667, 0.3333, 0.3626], ["Ga", 0.8333, 0.6667, 0.3626], ["Ga", 0.8333, 0.1667, 0.3626], ["N", 0.1667, 0.6667, 0.3495], ["N", 0.3333, 1.0, 0.3495], ["N", 0.1667, 0.1667, 0.3495], ["N", 0.3333, 0.5, 0.3495], ["N", 0.5, 0.8333, 0.3495], ["N", 0.5, 0.3333, 0.3495], ["N", 0.6667, 0.6667, 0.3495], ["N", 0.8333, 1.0, 0.3495], ["N", 0.6667, 0.1667, 0.3495], ["N", 0.8333, 0.5, 0.3495], ["N", 0.0, 0.8333, 0.3495], ["N", 1.0, 0.3333, 0.3495], ["H", 0.3333, 1.0, 0.3286], ["H", 0.1667, 0.1667, 0.3286], ["H", 0.3333, 0.5, 0.3286], ["H", 0.5, 0.8333, 0.3286], ["H", 0.6667, 0.6667, 0.3286], ["H", 0.6667, 0.1667, 0.3286], ["H", 0.8333, 0.5, 0.3286], ["H", 0.0, 0.8333, 0.3286], ["H", 1.0, 0.3333, 0.3286], ["Ga", 0.0118, 0.5133, 0.9987], ["Ga", 0.1658, 0.842, 0.0076], ["Ga", 0.0128, 0.0029, 0.9984], ["Ga", 0.1563, 0.3249, 0.9991], ["Ga", 0.3391, 0.6699, 0.0066], ["Ga", 0.3498, 0.1889, 0.9976], ["Ga", 0.4999, 0.5164, 0.998], ["Ga", 0.6837, 0.8533, 0.9978], ["Ga", 0.4846, 0.9872, 0.9969], ["Ga", 0.6838, 0.3325, 0.9992], ["Ga", 0.8211, 0.6559, 0.9991], ["Ga", 0.8321, 0.1883, 0.0011], ["N", 0.1759, 0.6781, 0.015], ["N", 0.3342, 0.0115, 0.0126], ["N", 0.1758, 0.1709, 0.013], ["N", 0.325, 0.4951, 0.0134], ["N", 0.5076, 0.8362, 0.0128], ["N", 0.5193, 0.3525, 0.0115], ["N", 0.6688, 0.6794, 0.0125], ["N", 0.8496, 0.02, 0.0117], ["N", 0.6505, 0.1528, 0.0136], ["N", 0.8419, 0.5036, 0.0134], ["N", 0.9904, 0.8258, 0.0137], ["N", 0.0036, 0.3455, 0.0137], ["Ga", 0.166, 0.6659, 0.0551], ["Ga", 0.3366, 0.0045, 0.0534], ["Ga", 0.1682, 0.1668, 0.0527], ["Ga", 0.3323, 0.497, 0.0538], ["Ga", 0.5036, 0.8362, 0.0535], ["Ga", 0.5033, 0.3364, 0.0521], ["Ga", 0.6667, 0.6685, 0.0526], ["Ga", 0.8361, 0.0029, 0.0523], ["Ga", 0.6642, 0.1647, 0.0533], ["Ga", 0.8343, 0.5005, 0.0531], ["Ga", 0.9961, 0.8322, 0.054], ["Ga", 0.001, 0.3349, 0.0534], ["N", 0.0, 0.5, 0.0664], ["N", 0.1667, 0.8333, 0.0664], ["N", 0.0, 0.0, 0.0664], ["N", 0.1667, 0.3333, 0.0664], ["N", 0.3333, 0.6667, 0.0664], ["N", 0.3333, 0.1667, 0.0664], ["N", 0.5, 0.5, 0.0664], ["N", 0.6667, 0.8333, 0.0664], ["N", 0.5, 0.0, 0.0664], ["N", 0.6667, 0.3333, 0.0664], ["N", 0.8333, 0.6667, 0.0664], ["N", 0.8333, 0.1667, 0.0664], ["Ga", 0.0, 0.5, 0.1066], ["Ga", 0.1667, 0.8333, 0.1066], ["Ga", 0.0, 0.0, 0.1066], ["Ga", 0.1667, 0.3333, 0.1066], ["Ga", 0.3333, 0.6667, 0.1066], ["Ga", 0.3333, 0.1667, 0.1066], ["Ga", 0.5, 0.5, 0.1066], ["Ga", 0.6667, 0.8333, 0.1066], ["Ga", 0.5, 0.0, 0.1066], ["Ga", 0.6667, 0.3333, 0.1066], ["Ga", 0.8333, 0.6667, 0.1066], ["Ga", 0.8333, 0.1667, 0.1066], ["N", 0.1667, 0.6667, 0.1198], ["N", 0.3333, 1.0, 0.1198], ["N", 0.1667, 0.1667, 0.1198], ["N", 0.3333, 0.5, 0.1198], ["N", 0.5, 0.8333, 0.1198], ["N", 0.5, 0.3333, 0.1198], ["N", 0.6667, 0.6667, 0.1198], ["N", 0.8333, 1.0, 0.1198], ["N", 0.6667, 0.1667, 0.1198], ["N", 0.8333, 0.5, 0.1198], ["N", 0.0, 0.8333, 0.1198], ["N", 1.0, 0.3333, 0.1198], ["Ga", 0.1667, 0.6667, 0.1599], ["Ga", 0.3333, 1.0, 0.1599], ["Ga", 0.1667, 0.1667, 0.1599], ["Ga", 0.3333, 0.5, 0.1599], ["Ga", 0.5, 0.8333, 0.1599], ["Ga", 0.5, 0.3333, 0.1599], ["Ga", 0.6667, 0.6667, 0.1599], ["Ga", 0.8333, 1.0, 0.1599], ["Ga", 0.6667, 0.1667, 0.1599], ["Ga", 0.8333, 0.5, 0.1599], ["Ga", 0.0, 0.8333, 0.1599], ["Ga", 1.0, 0.3333, 0.1599], ["N", 0.0, 0.5, 0.1731], ["N", 0.1667, 0.8333, 0.1731], ["N", 0.0, 0.0, 0.1731], ["N", 0.1667, 0.3333, 0.1731], ["N", 0.3333, 0.6667, 0.1731], ["N", 0.3333, 0.1667, 0.1731], ["N", 0.5, 0.5, 0.1731], ["N", 0.6667, 0.8333, 0.1731], ["N", 0.5, 0.0, 0.1731], ["N", 0.6667, 0.3333, 0.1731], ["N", 0.8333, 0.6667, 0.1731], ["N", 0.8333, 0.1667, 0.1731], ["Ga", 0.0, 0.5, 0.2132], ["Ga", 0.1667, 0.8333, 0.2132], ["Ga", 0.0, 0.0, 0.2132], ["Ga", 0.1667, 0.3333, 0.2132], ["Ga", 0.3333, 0.6667, 0.2132], ["Ga", 0.3333, 0.1667, 0.2132], ["Ga", 0.5, 0.5, 0.2132], ["Ga", 0.6667, 0.8333, 0.2132], ["Ga", 0.5, 0.0, 0.2132], ["Ga", 0.6667, 0.3333, 0.2132], ["Ga", 0.8333, 0.6667, 0.2132], ["Ga", 0.8333, 0.1667, 0.2132], ["N", 0.1667, 0.6667, 0.2264], ["N", 0.3333, 1.0, 0.2264], ["N", 0.1667, 0.1667, 0.2264], ["N", 0.3333, 0.5, 0.2264], ["N", 0.5, 0.8333, 0.2264], ["N", 0.5, 0.3333, 0.2264], ["N", 0.6667, 0.6667, 0.2264], ["N", 0.8333, 1.0, 0.2264], ["N", 0.6667, 0.1667, 0.2264], ["N", 0.8333, 0.5, 0.2264], ["N", 0.0, 0.8333, 0.2264], ["N", 1.0, 0.3333, 0.2264], ["H", 0.3333, 1.0, 0.2473], ["H", 0.1667, 0.1667, 0.2473], ["H", 0.3333, 0.5, 0.2473], ["H", 0.5, 0.8333, 0.2473], ["H", 0.6667, 0.6667, 0.2473], ["H", 0.6667, 0.1667, 0.2473], ["H", 0.8333, 0.5, 0.2473], ["H", 0.0, 0.8333, 0.2473], ["H", 1.0, 0.3333, 0.2473], ["O", 0.2029, 0.6982, 0.8218], ["Tb", 0.6112, 0.0545, 0.7712], ["Sr", 0.8455, 0.1977, 0.6359], ["O", 0.5012, 0.7681, 0.8525], ["Tb", 0.7733, 0.9939, 0.7026], ["O", 0.1873, 0.4823, 0.8604], ["Tb", 0.5324, 0.4574, 0.9342], ["O", 0.6513, 0.4601, 0.6668], ["O", 0.2858, 0.1194, 0.6697], ["O", 0.619, 0.6578, 0.9084], ["O", 0.7198, 0.9091, 0.9613], ["Sr", 0.4169, 0.6789, 0.721], ["O", 0.5304, 0.5139, 0.8365], ["O", 0.3219, 0.9267, 0.8634], ["Tb", 0.049, 0.2654, 0.8799], ["Tb", 0.0275, 0.4457, 0.8252], ["O", 0.5645, 0.5771, 0.721], ["Tb", 0.7696, 0.3308, 0.879], ["Tb", 0.879, 0.5078, 0.9376], ["Sr", 0.5152, 0.8708, 0.647], ["Tb", 0.6432, 0.6914, 0.8637], ["O", 0.0367, 0.5761, 0.6129], ["Sr", 0.2033, 0.8976, 0.6406], ["O", 0.7557, 0.9972, 0.7937], ["O", 0.1088, 0.3271, 0.6136], ["O", 0.2956, 0.1121, 0.6124], ["Sr", 0.5101, 0.222, 0.6383], ["O", 0.9504, 0.3738, 0.9099], ["O", 0.19, 0.2432, 0.7223], ["Sr", 0.0184, 0.0931, 0.8152], ["O", 0.8592, 0.5426, 0.7156], ["Sr", 0.7225, 0.7971, 0.7638], ["Tb", 0.8181, 0.4878, 0.7587], ["Sr", 0.0789, 0.9437, 0.8761], ["O", 0.0759, 0.5868, 0.9634], ["O", 0.0645, 0.966, 0.9644], ["Sr", 0.8227, 0.144, 0.935], ["O", 0.1562, 0.5137, 0.7147], ["Tb", 0.3281, 0.9563, 0.8178], ["O", 0.2768, 0.4133, 0.6642], ["Sr", 0.6786, 0.02, 0.8403], ["O", 0.4082, 0.9087, 0.9631], ["Tb", 0.1863, 0.1587, 0.9379], ["O", 0.1578, 0.7924, 0.7302], ["O", 0.1027, 0.2792, 0.9631], ["Sr", 0.5319, 0.5798, 0.6404], ["O", 0.9619, 0.7485, 0.6658], ["O", 0.6719, 0.2676, 0.7537], ["O", 0.4333, 0.396, 0.6108], ["Tb", 0.7576, 0.6625, 0.6993], ["Sr", 0.7462, 0.2885, 0.703], ["Sr", 0.3624, 0.5641, 0.8127], ["O", 0.6819, 0.3969, 0.9149], ["O", 0.9959, 0.7186, 0.9184], ["Sr", 0.1043, 0.3646, 0.7567], ["O", 0.6859, 0.7922, 0.6722], ["O", 0.5601, 0.1154, 0.8134], ["O", 0.6952, 0.8712, 0.6156], ["Tb", 0.2008, 0.8237, 0.9377], ["O", 0.7671, 0.5966, 0.9628], ["O", 0.3228, 0.6091, 0.7661], ["Sr", 0.1202, 0.9936, 0.713], ["O", 0.1433, 0.1657, 0.8577], ["O", 0.8961, 0.2078, 0.7192], ["O", 0.9999, 0.5144, 0.7806], ["Tb", 0.1933, 0.2061, 0.6374], ["O", 0.8677, 0.8685, 0.7214], ["Sr", 0.3733, 0.3386, 0.8669], ["O", 0.8942, 0.2426, 0.8509], ["O", 0.2533, 0.7299, 0.6646], ["O", 0.9766, 0.1039, 0.6653], ["Tb", 0.0816, 0.3082, 0.6938], ["Sr", 0.4114, 0.349, 0.7007], ["Tb", 0.2068, 0.7156, 0.7688], ["O", 0.4661, 0.5704, 0.9636], ["O", 0.7313, 0.3393, 0.6135], ["Sr", 0.855, 0.82, 0.9346], ["O", 0.7966, 0.3002, 0.9711], ["Sr", 0.6245, 0.3648, 0.8189], ["O", 0.5387, 0.2545, 0.8655], ["Tb", 0.2939, 0.712, 0.8669], ["O", 0.765, 0.6093, 0.7843], ["O", 0.1295, 0.3439, 0.8043], ["Tb", 0.4558, 0.0815, 0.893], ["Tb", 0.1808, 0.5332, 0.6393], ["O", 0.2581, 0.0216, 0.9155], ["O", 0.8043, 0.6715, 0.6153], ["O", 0.1321, 0.9483, 0.8122], ["Tb", 0.8515, 0.5326, 0.6408], ["O", 0.3852, 0.9137, 0.7776], ["O", 0.0205, 0.0104, 0.614], ["Tb", 0.0798, 0.6422, 0.6979], ["O", 0.6156, 0.9128, 0.7352], ["O", 0.295, 0.7276, 0.9127], ["Sr", 0.9377, 0.7112, 0.8201], ["O", 0.3162, 0.3626, 0.9135], ["Tb", 0.8616, 0.8702, 0.6419], ["Sr", 0.5123, 0.7792, 0.9362], ["O", 0.4844, 0.0095, 0.615], ["O", 0.6596, 0.1003, 0.895], ["O", 0.9908, 0.0866, 0.911], ["O", 0.965, 0.4241, 0.6645], ["O", 0.3878, 0.2502, 0.9616], ["O", 0.6773, 0.0889, 0.6718], ["Sr", 0.1925, 0.4841, 0.9346], ["O", 0.8524, 0.8322, 0.851], ["O", 0.3689, 0.6579, 0.6146], ["O", 0.8493, 0.4745, 0.8421]]}, "structure_after_r2scan": {"lattice_angstrom": [[9.567, 5.524, 0.0], [-9.567, 5.524, 0.0], [0.0, 0.0, 48.722]], "sites_fractional": [["Ga", 0.0022, 0.5093, 0.5769], ["Ga", 0.1678, 0.8324, 0.5678], ["Ga", 0.0066, 1.0, 0.577], ["Ga", 0.1601, 0.3306, 0.5775], ["Ga", 0.3419, 0.6627, 0.5776], ["Ga", 0.3341, 0.1662, 0.5779], ["Ga", 0.4838, 0.4771, 0.5769], ["Ga", 0.6677, 0.835, 0.5787], ["Ga", 0.4941, 0.993, 0.578], ["Ga", 0.6747, 0.3305, 0.577], ["Ga", 0.8225, 0.6613, 0.5777], ["Ga", 0.8347, 0.1655, 0.5666], ["N", 0.1746, 0.6671, 0.5625], ["N", 0.3345, 0.9994, 0.5615], ["N", 0.1677, 0.1681, 0.5632], ["N", 0.3266, 0.4924, 0.5625], ["N", 0.5024, 0.8324, 0.5635], ["N", 0.5058, 0.3238, 0.5625], ["N", 0.6552, 0.6599, 0.5646], ["N", 0.8382, 0.998, 0.5626], ["N", 0.6632, 0.1591, 0.5625], ["N", 0.8341, 0.5024, 0.563], ["N", 0.9953, 0.8274, 0.5631], ["N", 0.9981, 0.3394, 0.5622], ["Ga", 0.1685, 0.6649, 0.5222], ["Ga", 0.3359, 0.0026, 0.522], ["Ga", 0.1677, 0.1677, 0.5234], ["Ga", 0.3328, 0.4991, 0.523], ["Ga", 0.5003, 0.8332, 0.5237], ["Ga", 0.5008, 0.3322, 0.5231], ["Ga", 0.6638, 0.6651, 0.5241], ["Ga", 0.8335, 0.9966, 0.5221], ["Ga", 0.6632, 0.1658, 0.5222], ["Ga", 0.8331, 0.5005, 0.5232], ["Ga", 0.997, 0.8321, 0.5223], ["Ga", 0.003, 0.3369, 0.522], ["N", 0.0, 0.5, 0.5094], ["N", 0.1667, 0.8333, 0.5094], ["N", 0.0, 0.0, 0.5094], ["N", 0.1667, 0.3333, 0.5094], ["N", 0.3333, 0.6667, 0.5094], ["N", 0.3333, 0.1667, 0.5094], ["N", 0.5, 0.5, 0.5094], ["N", 0.6667, 0.8333, 0.5094], ["N", 0.5, 0.0, 0.5094], ["N", 0.6667, 0.3333, 0.5094], ["N", 0.8333, 0.6667, 0.5094], ["N", 0.8333, 0.1667, 0.5094], ["Ga", 0.0, 0.5, 0.4693], ["Ga", 0.1667, 0.8333, 0.4693], ["Ga", 0.0, 0.0, 0.4693], ["Ga", 0.1667, 0.3333, 0.4693], ["Ga", 0.3333, 0.6667, 0.4693], ["Ga", 0.3333, 0.1667, 0.4693], ["Ga", 0.5, 0.5, 0.4693], ["Ga", 0.6667, 0.8333, 0.4693], ["Ga", 0.5, 0.0, 0.4693], ["Ga", 0.6667, 0.3333, 0.4693], ["Ga", 0.8333, 0.6667, 0.4693], ["Ga", 0.8333, 0.1667, 0.4693], ["N", 0.1667, 0.6667, 0.4561], ["N", 0.3333, 1.0, 0.4561], ["N", 0.1667, 0.1667, 0.4561], ["N", 0.3333, 0.5, 0.4561], ["N", 0.5, 0.8333, 0.4561], ["N", 0.5, 0.3333, 0.4561], ["N", 0.6667, 0.6667, 0.4561], ["N", 0.8333, 1.0, 0.4561], ["N", 0.6667, 0.1667, 0.4561], ["N", 0.8333, 0.5, 0.4561], ["N", 0.0, 0.8333, 0.4561], ["N", 1.0, 0.3333, 0.4561], ["Ga", 0.1667, 0.6667, 0.416], ["Ga", 0.3333, 1.0, 0.416], ["Ga", 0.1667, 0.1667, 0.416], ["Ga", 0.3333, 0.5, 0.416], ["Ga", 0.5, 0.8333, 0.416], ["Ga", 0.5, 0.3333, 0.416], ["Ga", 0.6667, 0.6667, 0.416], ["Ga", 0.8333, 1.0, 0.416], ["Ga", 0.6667, 0.1667, 0.416], ["Ga", 0.8333, 0.5, 0.416], ["Ga", 0.0, 0.8333, 0.416], ["Ga", 1.0, 0.3333, 0.416], ["N", 0.0, 0.5, 0.4028], ["N", 0.1667, 0.8333, 0.4028], ["N", 0.0, 0.0, 0.4028], ["N", 0.1667, 0.3333, 0.4028], ["N", 0.3333, 0.6667, 0.4028], ["N", 0.3333, 0.1667, 0.4028], ["N", 0.5, 0.5, 0.4028], ["N", 0.6667, 0.8333, 0.4028], ["N", 0.5, 0.0, 0.4028], ["N", 0.6667, 0.3333, 0.4028], ["N", 0.8333, 0.6667, 0.4028], ["N", 0.8333, 0.1667, 0.4028], ["Ga", 0.0, 0.5, 0.3626], ["Ga", 0.1667, 0.8333, 0.3626], ["Ga", 0.0, 0.0, 0.3626], ["Ga", 0.1667, 0.3333, 0.3626], ["Ga", 0.3333, 0.6667, 0.3626], ["Ga", 0.3333, 0.1667, 0.3626], ["Ga", 0.5, 0.5, 0.3626], ["Ga", 0.6667, 0.8333, 0.3626], ["Ga", 0.5, 0.0, 0.3626], ["Ga", 0.6667, 0.3333, 0.3626], ["Ga", 0.8333, 0.6667, 0.3626], ["Ga", 0.8333, 0.1667, 0.3626], ["N", 0.1667, 0.6667, 0.3495], ["N", 0.3333, 1.0, 0.3495], ["N", 0.1667, 0.1667, 0.3495], ["N", 0.3333, 0.5, 0.3495], ["N", 0.5, 0.8333, 0.3495], ["N", 0.5, 0.3333, 0.3495], ["N", 0.6667, 0.6667, 0.3495], ["N", 0.8333, 1.0, 0.3495], ["N", 0.6667, 0.1667, 0.3495], ["N", 0.8333, 0.5, 0.3495], ["N", 0.0, 0.8333, 0.3495], ["N", 1.0, 0.3333, 0.3495], ["H", 0.3333, 1.0, 0.3286], ["H", 0.1667, 0.1667, 0.3286], ["H", 0.3333, 0.5, 0.3286], ["H", 0.5, 0.8333, 0.3286], ["H", 0.6667, 0.6667, 0.3286], ["H", 0.6667, 0.1667, 0.3286], ["H", 0.8333, 0.5, 0.3286], ["H", 0.0, 0.8333, 0.3286], ["H", 1.0, 0.3333, 0.3286], ["Ga", 0.0097, 0.5108, 0.9989], ["Ga", 0.1617, 0.8387, 0.0068], ["Ga", 0.0098, 0.9994, 0.9987], ["Ga", 0.1569, 0.3261, 0.9987], ["Ga", 0.3383, 0.6846, 0.0001], ["Ga", 0.3477, 0.1863, 0.9978], ["Ga", 0.4952, 0.5169, 0.9977], ["Ga", 0.68, 0.8492, 0.9983], ["Ga", 0.4814, 0.9779, 0.0002], ["Ga", 0.6797, 0.3305, 0.9991], ["Ga", 0.8176, 0.6508, 0.9991], ["Ga", 0.8298, 0.1858, 0.0013], ["N", 0.1711, 0.6759, 0.0149], ["N", 0.3319, 0.0086, 0.0125], ["N", 0.1737, 0.1693, 0.0128], ["N", 0.3221, 0.503, 0.0118], ["N", 0.5105, 0.8338, 0.0148], ["N", 0.5156, 0.3513, 0.0113], ["N", 0.6667, 0.6757, 0.0124], ["N", 0.8473, 0.0178, 0.0114], ["N", 0.6486, 0.1517, 0.0137], ["N", 0.8391, 0.4996, 0.0135], ["N", 0.9871, 0.8233, 0.014], ["N", 0.0014, 0.3424, 0.0135], ["Ga", 0.1671, 0.6658, 0.0544], ["Ga", 0.3353, 0.0037, 0.0535], ["Ga", 0.1678, 0.1671, 0.0526], ["Ga", 0.3315, 0.4999, 0.0523], ["Ga", 0.502, 0.8331, 0.0539], ["Ga", 0.5032, 0.337, 0.0519], ["Ga", 0.6662, 0.668, 0.0525], ["Ga", 0.8355, 0.0025, 0.0522], ["Ga", 0.6639, 0.1646, 0.0536], ["Ga", 0.8344, 0.5003, 0.0531], ["Ga", 0.9959, 0.8316, 0.054], ["Ga", 0.001, 0.335, 0.0533], ["N", 0.0, 0.5, 0.0664], ["N", 0.1667, 0.8333, 0.0664], ["N", 0.0, 0.0, 0.0664], ["N", 0.1667, 0.3333, 0.0664], ["N", 0.3333, 0.6667, 0.0664], ["N", 0.3333, 0.1667, 0.0664], ["N", 0.5, 0.5, 0.0664], ["N", 0.6667, 0.8333, 0.0664], ["N", 0.5, 0.0, 0.0664], ["N", 0.6667, 0.3333, 0.0664], ["N", 0.8333, 0.6667, 0.0664], ["N", 0.8333, 0.1667, 0.0664], ["Ga", 0.0, 0.5, 0.1066], ["Ga", 0.1667, 0.8333, 0.1066], ["Ga", 0.0, 0.0, 0.1066], ["Ga", 0.1667, 0.3333, 0.1066], ["Ga", 0.3333, 0.6667, 0.1066], ["Ga", 0.3333, 0.1667, 0.1066], ["Ga", 0.5, 0.5, 0.1066], ["Ga", 0.6667, 0.8333, 0.1066], ["Ga", 0.5, 0.0, 0.1066], ["Ga", 0.6667, 0.3333, 0.1066], ["Ga", 0.8333, 0.6667, 0.1066], ["Ga", 0.8333, 0.1667, 0.1066], ["N", 0.1667, 0.6667, 0.1198], ["N", 0.3333, 1.0, 0.1198], ["N", 0.1667, 0.1667, 0.1198], ["N", 0.3333, 0.5, 0.1198], ["N", 0.5, 0.8333, 0.1198], ["N", 0.5, 0.3333, 0.1198], ["N", 0.6667, 0.6667, 0.1198], ["N", 0.8333, 1.0, 0.1198], ["N", 0.6667, 0.1667, 0.1198], ["N", 0.8333, 0.5, 0.1198], ["N", 0.0, 0.8333, 0.1198], ["N", 1.0, 0.3333, 0.1198], ["Ga", 0.1667, 0.6667, 0.1599], ["Ga", 0.3333, 1.0, 0.1599], ["Ga", 0.1667, 0.1667, 0.1599], ["Ga", 0.3333, 0.5, 0.1599], ["Ga", 0.5, 0.8333, 0.1599], ["Ga", 0.5, 0.3333, 0.1599], ["Ga", 0.6667, 0.6667, 0.1599], ["Ga", 0.8333, 1.0, 0.1599], ["Ga", 0.6667, 0.1667, 0.1599], ["Ga", 0.8333, 0.5, 0.1599], ["Ga", 0.0, 0.8333, 0.1599], ["Ga", 1.0, 0.3333, 0.1599], ["N", 0.0, 0.5, 0.1731], ["N", 0.1667, 0.8333, 0.1731], ["N", 0.0, 0.0, 0.1731], ["N", 0.1667, 0.3333, 0.1731], ["N", 0.3333, 0.6667, 0.1731], ["N", 0.3333, 0.1667, 0.1731], ["N", 0.5, 0.5, 0.1731], ["N", 0.6667, 0.8333, 0.1731], ["N", 0.5, 0.0, 0.1731], ["N", 0.6667, 0.3333, 0.1731], ["N", 0.8333, 0.6667, 0.1731], ["N", 0.8333, 0.1667, 0.1731], ["Ga", 0.0, 0.5, 0.2132], ["Ga", 0.1667, 0.8333, 0.2132], ["Ga", 0.0, 0.0, 0.2132], ["Ga", 0.1667, 0.3333, 0.2132], ["Ga", 0.3333, 0.6667, 0.2132], ["Ga", 0.3333, 0.1667, 0.2132], ["Ga", 0.5, 0.5, 0.2132], ["Ga", 0.6667, 0.8333, 0.2132], ["Ga", 0.5, 0.0, 0.2132], ["Ga", 0.6667, 0.3333, 0.2132], ["Ga", 0.8333, 0.6667, 0.2132], ["Ga", 0.8333, 0.1667, 0.2132], ["N", 0.1667, 0.6667, 0.2264], ["N", 0.3333, 1.0, 0.2264], ["N", 0.1667, 0.1667, 0.2264], ["N", 0.3333, 0.5, 0.2264], ["N", 0.5, 0.8333, 0.2264], ["N", 0.5, 0.3333, 0.2264], ["N", 0.6667, 0.6667, 0.2264], ["N", 0.8333, 1.0, 0.2264], ["N", 0.6667, 0.1667, 0.2264], ["N", 0.8333, 0.5, 0.2264], ["N", 0.0, 0.8333, 0.2264], ["N", 1.0, 0.3333, 0.2264], ["H", 0.3333, 1.0, 0.2473], ["H", 0.1667, 0.1667, 0.2473], ["H", 0.3333, 0.5, 0.2473], ["H", 0.5, 0.8333, 0.2473], ["H", 0.6667, 0.6667, 0.2473], ["H", 0.6667, 0.1667, 0.2473], ["H", 0.8333, 0.5, 0.2473], ["H", 0.0, 0.8333, 0.2473], ["H", 1.0, 0.3333, 0.2473], ["O", 0.1756, 0.6593, 0.82], ["Tb", 0.5826, 0.0175, 0.7686], ["Sr", 0.8305, 0.1672, 0.6351], ["O", 0.4794, 0.739, 0.852], ["Tb", 0.7501, 0.9619, 0.7026], ["O", 0.1606, 0.4489, 0.8598], ["Tb", 0.5205, 0.4426, 0.9337], ["O", 0.636, 0.434, 0.6666], ["O", 0.273, 0.0953, 0.6701], ["O", 0.6082, 0.6451, 0.9082], ["O", 0.7082, 0.8963, 0.9616], ["Sr", 0.3927, 0.6385, 0.7203], ["O", 0.5044, 0.4728, 0.8387], ["O", 0.2822, 0.8864, 0.8607], ["Tb", 0.0283, 0.233, 0.8789], ["Tb", 0.9992, 0.4088, 0.8244], ["O", 0.5474, 0.5443, 0.7216], ["Tb", 0.745, 0.2963, 0.8793], ["Tb", 0.8642, 0.4867, 0.9369], ["Sr", 0.503, 0.8459, 0.6466], ["Tb", 0.6222, 0.6621, 0.8632], ["O", 0.0297, 0.5629, 0.6132], ["Sr", 0.1907, 0.8746, 0.641], ["O", 0.7252, 0.9592, 0.7923], ["O", 0.0966, 0.3066, 0.6135], ["O", 0.2951, 0.0983, 0.6127], ["Sr", 0.5033, 0.191, 0.6403], ["O", 0.9348, 0.3507, 0.91], ["O", 0.1708, 0.2114, 0.7222], ["Sr", 0.989, 0.0491, 0.8154], ["O", 0.8395, 0.5135, 0.7152], ["Sr", 0.688, 0.7534, 0.763], ["Tb", 0.7905, 0.4496, 0.7577], ["Sr", 0.0584, 0.9066, 0.8762], ["O", 0.0676, 0.5737, 0.9626], ["O", 0.0561, 0.9516, 0.9648], ["Sr", 0.8169, 0.1282, 0.9362], ["O", 0.1318, 0.483, 0.7163], ["Tb", 0.2987, 0.9189, 0.8149], ["O", 0.2656, 0.3909, 0.665], ["Sr", 0.6512, 0.989, 0.8369], ["O", 0.3697, 0.8342, 0.9708], ["Tb", 0.1782, 0.1418, 0.9378], ["O", 0.1342, 0.76, 0.7308], ["O", 0.101, 0.2712, 0.9629], ["Sr", 0.5091, 0.5438, 0.6431], ["O", 0.9487, 0.727, 0.6667], ["O", 0.6425, 0.2312, 0.7503], ["O", 0.4105, 0.3796, 0.6093], ["Tb", 0.7401, 0.6341, 0.6989], ["Sr", 0.7317, 0.2626, 0.7015], ["Sr", 0.3319, 0.5098, 0.8125], ["O", 0.6721, 0.3895, 0.9128], ["O", 0.9831, 0.7022, 0.9177], ["Sr", 0.0753, 0.3199, 0.7568], ["O", 0.6666, 0.7639, 0.6714], ["O", 0.5313, 0.0828, 0.8106], ["O", 0.6991, 0.8777, 0.6153], ["Tb", 0.1809, 0.7982, 0.9384], ["O", 0.7618, 0.5844, 0.9631], ["O", 0.3035, 0.5646, 0.7662], ["Sr", 0.0959, 0.9588, 0.7129], ["O", 0.1235, 0.1303, 0.8576], ["O", 0.8758, 0.1758, 0.719], ["O", 0.9698, 0.4698, 0.7802], ["Tb", 0.1852, 0.1857, 0.6373], ["O", 0.8444, 0.8379, 0.7217], ["Sr", 0.3578, 0.2901, 0.8686], ["O", 0.8652, 0.2045, 0.8512], ["O", 0.239, 0.7052, 0.6652], ["O", 0.9625, 0.0783, 0.6649], ["Tb", 0.065, 0.2797, 0.6935], ["Sr", 0.3957, 0.3103, 0.703], ["Tb", 0.1821, 0.6681, 0.7677], ["O", 0.4627, 0.5633, 0.9625], ["O", 0.7177, 0.3232, 0.6135], ["Sr", 0.8419, 0.8046, 0.9347], ["O", 0.7891, 0.294, 0.9706], ["Sr", 0.6002, 0.3314, 0.8181], ["O", 0.52, 0.2034, 0.8654], ["Tb", 0.2691, 0.6786, 0.8646], ["O", 0.7313, 0.5631, 0.7849], ["O", 0.0992, 0.3005, 0.8045], ["Tb", 0.4283, 0.024, 0.8916], ["Tb", 0.1678, 0.5113, 0.6395], ["O", 0.2483, 0.0004, 0.9158], ["O", 0.7975, 0.6567, 0.6152], ["O", 0.1031, 0.9111, 0.8089], ["Tb", 0.8398, 0.5117, 0.6407], ["O", 0.3614, 0.8683, 0.7762], ["O", 0.017, 0.9897, 0.6141], ["Tb", 0.0617, 0.6153, 0.6978], ["O", 0.588, 0.874, 0.7338], ["O", 0.2894, 0.7266, 0.9108], ["Sr", 0.9128, 0.6747, 0.8189], ["O", 0.3056, 0.3448, 0.913], ["Tb", 0.8512, 0.8516, 0.6421], ["Sr", 0.5084, 0.7706, 0.9335], ["O", 0.4761, 0.9886, 0.6149], ["O", 0.6376, 0.0619, 0.8999], ["O", 0.9782, 0.0633, 0.9121], ["O", 0.9511, 0.3997, 0.6642], ["O", 0.3822, 0.2364, 0.9615], ["O", 0.6601, 0.0645, 0.6709], ["Sr", 0.1806, 0.4669, 0.9326], ["O", 0.8332, 0.8005, 0.8498], ["O", 0.3592, 0.6418, 0.6146], ["O", 0.8226, 0.4381, 0.8422]]}, "definitions": "The barrier for holes is the channel's valence edge less the insulator's, and that for electrons is the insulator's conduction edge less the channel's. By our own rule, the glass's valence edge passes over one filled level for every 20 anions, which in oxides usually puts it 0.2 to 0.7 eV under the highest, and with nitrogen can put it further. Its conduction edge passes over up to as many empty levels that are spread over fewer than ten atoms.", "run_times": ["r²SCAN and HSE06 on the channel's crystal in our DFT code (4 atoms): 11 s on 16 vCPUs (Intel Xeon).", "melt, quench and vibrations of the glass with PET-MAD, 6 runs (99 atoms): 619 to 832 s each on 4 vCPUs (Intel Xeon).", "r²SCAN relaxation of the glass in our DFT code, 6 runs (99 atoms): 246 to 941 s each on 16 vCPUs (Intel Xeon).", "levels of the glass in our DFT code, once with HSE06 and twice with dielectric-dependent PBE0, 6 runs (99 atoms): 425 to 1,172 s each on 16 vCPUs (Intel Xeon).", "melt and quench of the insulator on the channel with PET-MAD, 10 runs (276 atoms): 856 to 1,496 s each on 16 vCPUs (AMD EPYC, Intel Xeon).", "r²SCAN relaxation of the stack in our DFT code, 10 runs (366 atoms): 678 to 2,124 s each on 16 vCPUs (Intel Xeon)."]}